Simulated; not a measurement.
{"formula": "Pd2HfIn", "space_group": "Fm-3m", "property": "relaxed structure and ground state", "method": {"name": "optB86b-vdW", "program": "VASP 6.6.1", "in_general": "The crystal is relaxed with density functional theory in VASP, a plane-wave PAW code, using optB86b-vdW, a nonlocal van der Waals functional, with spin. DFT starts from a learned potential's guess (PET-MAD or PET-OMat) where that lies near the starting structure, and from the starting structure too where the guess goes far. A few collinear magnetic orders are tried wherever a moment survives, and the relaxation keeps the starting symmetry unless such an order lowers it. All this is at 0 K, for perfectly ordered crystals, without zero-point energy, spin–orbit coupling or a Hubbard U. VASP gives the energies, forces and stresses, and our own optimiser moves the atoms and the cell, with the stress corrected for the finite cutoff."}, "structure": {"cell": {"a": 6.54}, "sites": [["Pd", "8c", 0.25, 0.25, 0.25], ["Hf", "4a", 0, 0, 0], ["In", "4b", 0.5, 0.5, 0.5]], "relaxed_in": "optB86b-vdW", "starting_structure": "a calculated one from the Materials Cloud three-dimensional crystals database, as copied in the data set Massive Atomic Diversity", "before_relaxation": {"space_group": "Fm-3m", "cell": {"a": 6.502}, "sites": [["Pd", "8c", 0.25, 0.25, 0.25], ["Hf", "4a", 0, 0, 0], ["In", "4b", 0.5, 0.5, 0.5]]}}, "values": {"volume_Å3_per_atom": 17.48, "density_g_per_cm3": 12.02, "formation_energy_eV_per_atom": -0.699, "band_gap_eV": 0.0, "magnetic_order": "none"}, "notes_on_the_results": {"notes": ["Relaxed Pd₂HfIn: space group Fm-3m, 4 atoms in the primitive cell, 17.48 Å³ per atom, 12.02 g/cm³", "Neighbours: Pd has 4 In at 2.83 Å, 4 Hf at 2.83 Å and 6 Pd at 3.27 Å. Hf has 8 Pd at 2.83 Å and 6 In at 3.27 Å. In has 8 Pd at 2.83 Å and 6 Hf at 3.27 Å.", "Formation energy: −0.699 eV per atom, from fcc Pd (space group Fm-3m, ferromagnetic in optB86b-vdW, unlike the real metal), hcp Hf (space group P6_3/mmc) and tetragonal In (space group I4/mmm).", "Magnetism: no moments. No lower state came from starting with parallel spins.", "Band gap (optB86b-vdW): none, so it is a metal. The density of states at the Fermi level, averaged over about 0.1 eV, is 0.59 per eV per atom."]}, "run_times": {"this_calculation": ["VASP, optB86b-vdW single point, 3 runs (4 atoms, light settings): from 24 s (4×4×4 k-mesh, spin-polarised) to 35 s (7×7×7 k-mesh, spin-polarised) on 16 vCPUs (Intel Xeon), summing to 83 s.", "The learned potential PET-OMat, finite-difference Hessian to precondition DFT's relaxation, 2 runs (4 atoms): 7 to 8 s each on 4 vCPUs (AMD EPYC).", "VASP, optB86b-vdW relaxation, 2 runs (4 atoms, 3 steps): 65 s (7×7×7 k-mesh) and 2.3 min (12×12×12 k-mesh) on 16 vCPUs.", "VASP, optB86b-vdW single point with band energies (4 atoms, 9×9×9 k-mesh, bands at 72 k-points): 43 s on 16 vCPUs (Intel Xeon).", "Together these used 88 vCPU-minutes."]}}